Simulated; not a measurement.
{"material": "amorphous Y₀.₇Lu₀.₃O₁.₅ on GaN", "family": "amorphous insulators on GaN and silicon carbide", "design": {"channel": "GaN", "host": "Y", "guest": "Lu", "share": 0.3, "nitrogen": 0}, "what": "one periodic stack of partly crystallised Y₀.₇Lu₀.₃O₁.₅ and GaN(0001), with two interfaces", "formula": "Ga120Lu12Y28H18N120O69", "method": "Quenched from the melt with the learned potential PET-MAD, and partly relaxed in r²SCAN with the channel's inner planes held. The barriers use this stack's line-up, HSE06 edges for the channel, and dielectric-dependent PBE0 edges for the vibrating glass. The channel is two mirrored halves, whose backs are capped with hydrogen and face each other across a gap.", "check_against_measurements": {"summary": "Barriers for holes were compared with 18 photoemission values from three groups, mostly of simple oxides on GaN. A change of insulator within one group's values was 0.63 eV off, against 1.03 eV for predicting no change, but among the metal oxides alone it was hardly better than predicting no change. Barriers for electrons failed the same check (1.6 eV off, no better than no change), and oxynitrides, the interface's own dipole and the other properties are unchecked.", "properties": {"barrier for holes": {"bar": "missed, with an error in a change of 0.63 eV, where 0.5 was allowed and predicting no change gives 1.03", "least_change_taken_as_resolved": "0.65 eV"}}, "failed": {"barrier for electrons": "an error in a change of 1.63 eV, against a bar of 0.50 and 1.60 for predicting no change"}}, "known_limit": "Against 12 measured cases on GaN and SiC, ten of this method's conduction edges were within about 0.8 eV, as often high as low. MgO's was about 3 eV too low, and that of an oxide of Al and Ti 1.5 eV too high. So a change in the barrier for electrons between insulators was no better than predicting none.", "caveats": ["By our own rule, a cell is partly crystallised if its cations' strongest Bragg peak is over half a perfect crystal's. Glassy ones have 0.15 to 0.4 of it, and some lie between.", "The hybrid's gaps of these glasses can miss those of real films by about 2 eV either way. Silica's is 9.9 eV against a measured 8.9 (Afanas'ev and Stesmans, 2000), and MgO's barriers on GaN are 2.3 eV for holes and 0.1 for electrons, against a measured 1.2 and 2.8 (Supardan and colleagues, 2019)."], "quench_ps": 13.8, "partly_crystallised": true, "strongest_bragg_peak_of_the_cations": 0.599, "barriers_ev": {"electrons": 0.871, "holes": 1.584}, "r2scan_gap_at_one_k_point_ev": 2.393, "largest_force_left_ev_angstrom": 0.089, "structure_from_learned_potential": {"lattice_angstrom": [[9.567, 5.524, 0.0], [-9.567, 5.524, 0.0], [0.0, 0.0, 45.426]], "sites_fractional": [["Ga", 0.0003, 0.4999, 0.6186], ["Ga", 0.1645, 0.831, 0.6169], ["Ga", 0.0011, 0.0006, 0.6183], ["Ga", 0.1696, 0.3378, 0.6167], ["Ga", 0.3351, 0.6677, 0.619], ["Ga", 0.3382, 0.166, 0.6163], ["Ga", 0.501, 0.4991, 0.6176], ["Ga", 0.6677, 0.8316, 0.6162], ["Ga", 0.5024, 0.0012, 0.6169], ["Ga", 0.6674, 0.3324, 0.6177], ["Ga", 0.8332, 0.6637, 0.6174], ["Ga", 0.8348, 0.1683, 0.62], ["N", 0.1682, 0.6655, 0.6039], ["N", 0.3337, 0.9969, 0.603], ["N", 0.1683, 0.1675, 0.6042], ["N", 0.3363, 0.5029, 0.6034], ["N", 0.501, 0.8336, 0.6035], ["N", 0.5016, 0.3335, 0.6029], ["N", 0.6674, 0.6649, 0.603], ["N", 0.8354, 0.0023, 0.6043], ["N", 0.6691, 0.1664, 0.6036], ["N", 0.8346, 0.4988, 0.6033], ["N", 0.9987, 0.8337, 0.6035], ["N", 0.0001, 0.3331, 0.6039], ["Ga", 0.167, 0.666, 0.5609], ["Ga", 0.3335, 0.9993, 0.5603], ["Ga", 0.1667, 0.1667, 0.5608], ["Ga", 0.334, 0.5008, 0.5606], ["Ga", 0.4996, 0.833, 0.5606], ["Ga", 0.5006, 0.3337, 0.5603], ["Ga", 0.6668, 0.6661, 0.5603], ["Ga", 0.834, 0.0011, 0.561], ["Ga", 0.6675, 0.1668, 0.5608], ["Ga", 0.8337, 0.4998, 0.5606], ["Ga", 0.9996, 0.8335, 0.5606], ["Ga", 0.9994, 0.3332, 0.561], ["N", 0.0, 0.5, 0.5464], ["N", 0.1667, 0.8333, 0.5464], ["N", 0.0, 0.0, 0.5464], ["N", 0.1667, 0.3333, 0.5464], ["N", 0.3333, 0.6667, 0.5464], ["N", 0.3333, 0.1667, 0.5464], ["N", 0.5, 0.5, 0.5464], ["N", 0.6667, 0.8333, 0.5464], ["N", 0.5, 0.0, 0.5464], ["N", 0.6667, 0.3333, 0.5464], ["N", 0.8333, 0.6667, 0.5464], ["N", 0.8333, 0.1667, 0.5464], ["Ga", 0.0, 0.5, 0.5033], ["Ga", 0.1667, 0.8333, 0.5033], ["Ga", 0.0, 0.0, 0.5033], ["Ga", 0.1667, 0.3333, 0.5033], ["Ga", 0.3333, 0.6667, 0.5033], ["Ga", 0.3333, 0.1667, 0.5033], ["Ga", 0.5, 0.5, 0.5033], ["Ga", 0.6667, 0.8333, 0.5033], ["Ga", 0.5, 0.0, 0.5033], ["Ga", 0.6667, 0.3333, 0.5033], ["Ga", 0.8333, 0.6667, 0.5033], ["Ga", 0.8333, 0.1667, 0.5033], ["N", 0.1667, 0.6667, 0.4892], ["N", 0.3333, 1.0, 0.4892], ["N", 0.1667, 0.1667, 0.4892], ["N", 0.3333, 0.5, 0.4892], ["N", 0.5, 0.8333, 0.4892], ["N", 0.5, 0.3333, 0.4892], ["N", 0.6667, 0.6667, 0.4892], ["N", 0.8333, 1.0, 0.4892], ["N", 0.6667, 0.1667, 0.4892], ["N", 0.8333, 0.5, 0.4892], ["N", 0.0, 0.8333, 0.4892], ["N", 1.0, 0.3333, 0.4892], ["Ga", 0.1667, 0.6667, 0.4461], ["Ga", 0.3333, 1.0, 0.4461], ["Ga", 0.1667, 0.1667, 0.4461], ["Ga", 0.3333, 0.5, 0.4461], ["Ga", 0.5, 0.8333, 0.4461], ["Ga", 0.5, 0.3333, 0.4461], ["Ga", 0.6667, 0.6667, 0.4461], ["Ga", 0.8333, 1.0, 0.4461], ["Ga", 0.6667, 0.1667, 0.4461], ["Ga", 0.8333, 0.5, 0.4461], ["Ga", 0.0, 0.8333, 0.4461], ["Ga", 1.0, 0.3333, 0.4461], ["N", 0.0, 0.5, 0.432], ["N", 0.1667, 0.8333, 0.432], ["N", 0.0, 0.0, 0.432], ["N", 0.1667, 0.3333, 0.432], ["N", 0.3333, 0.6667, 0.432], ["N", 0.3333, 0.1667, 0.432], ["N", 0.5, 0.5, 0.432], ["N", 0.6667, 0.8333, 0.432], ["N", 0.5, 0.0, 0.432], ["N", 0.6667, 0.3333, 0.432], ["N", 0.8333, 0.6667, 0.432], ["N", 0.8333, 0.1667, 0.432], ["Ga", 0.0, 0.5, 0.389], ["Ga", 0.1667, 0.8333, 0.389], ["Ga", 0.0, 0.0, 0.389], ["Ga", 0.1667, 0.3333, 0.389], ["Ga", 0.3333, 0.6667, 0.389], ["Ga", 0.3333, 0.1667, 0.389], ["Ga", 0.5, 0.5, 0.389], ["Ga", 0.6667, 0.8333, 0.389], ["Ga", 0.5, 0.0, 0.389], ["Ga", 0.6667, 0.3333, 0.389], ["Ga", 0.8333, 0.6667, 0.389], ["Ga", 0.8333, 0.1667, 0.389], ["N", 0.1667, 0.6667, 0.3749], ["N", 0.3333, 1.0, 0.3749], ["N", 0.1667, 0.1667, 0.3749], ["N", 0.3333, 0.5, 0.3749], ["N", 0.5, 0.8333, 0.3749], ["N", 0.5, 0.3333, 0.3749], ["N", 0.6667, 0.6667, 0.3749], ["N", 0.8333, 1.0, 0.3749], ["N", 0.6667, 0.1667, 0.3749], ["N", 0.8333, 0.5, 0.3749], ["N", 0.0, 0.8333, 0.3749], ["N", 1.0, 0.3333, 0.3749], ["H", 0.3333, 1.0, 0.3524], ["H", 0.1667, 0.1667, 0.3524], ["H", 0.3333, 0.5, 0.3524], ["H", 0.5, 0.8333, 0.3524], ["H", 0.6667, 0.6667, 0.3524], ["H", 0.6667, 0.1667, 0.3524], ["H", 0.8333, 0.5, 0.3524], ["H", 0.0, 0.8333, 0.3524], ["H", 1.0, 0.3333, 0.3524], ["Ga", 0.0047, 0.5041, 0.002], ["Ga", 0.1695, 0.8341, 0.9988], ["Ga", 0.9994, 0.9992, 0.0001], ["Ga", 0.1711, 0.3337, 0.9994], ["Ga", 0.3341, 0.6659, 0.0026], ["Ga", 0.3339, 0.1632, 0.9988], ["Ga", 0.4996, 0.4984, 0.0003], ["Ga", 0.666, 0.8311, 0.0], ["Ga", 0.5011, 0.0026, 0.0026], ["Ga", 0.6713, 0.3369, 0.9977], ["Ga", 0.8358, 0.67, 0.0004], ["Ga", 0.8366, 0.1707, 0.9991], ["N", 0.169, 0.67, 0.0153], ["N", 0.3325, 0.0, 0.0147], ["N", 0.1687, 0.1658, 0.0135], ["N", 0.3338, 0.4977, 0.0151], ["N", 0.5025, 0.8344, 0.0148], ["N", 0.5013, 0.3306, 0.0129], ["N", 0.6669, 0.6663, 0.0142], ["N", 0.8319, 0.0009, 0.0134], ["N", 0.6718, 0.1726, 0.0139], ["N", 0.835, 0.5018, 0.0139], ["N", 0.0037, 0.835, 0.0141], ["N", 0.0034, 0.3344, 0.0138], ["Ga", 0.167, 0.6678, 0.0577], ["Ga", 0.3324, 0.9999, 0.0573], ["Ga", 0.1674, 0.1667, 0.0567], ["Ga", 0.3332, 0.499, 0.0575], ["Ga", 0.5008, 0.8335, 0.0576], ["Ga", 0.5003, 0.3324, 0.0564], ["Ga", 0.6667, 0.6666, 0.0571], ["Ga", 0.8331, 0.0003, 0.0568], ["Ga", 0.6682, 0.1686, 0.0569], ["Ga", 0.8329, 0.4998, 0.0569], ["Ga", 0.001, 0.8336, 0.0569], ["Ga", 0.0006, 0.3331, 0.0569], ["N", 0.0, 0.5, 0.0713], ["N", 0.1667, 0.8333, 0.0713], ["N", 0.0, 0.0, 0.0713], ["N", 0.1667, 0.3333, 0.0713], ["N", 0.3333, 0.6667, 0.0713], ["N", 0.3333, 0.1667, 0.0713], ["N", 0.5, 0.5, 0.0713], ["N", 0.6667, 0.8333, 0.0713], ["N", 0.5, 0.0, 0.0713], ["N", 0.6667, 0.3333, 0.0713], ["N", 0.8333, 0.6667, 0.0713], ["N", 0.8333, 0.1667, 0.0713], ["Ga", 0.0, 0.5, 0.1143], ["Ga", 0.1667, 0.8333, 0.1143], ["Ga", 0.0, 0.0, 0.1143], ["Ga", 0.1667, 0.3333, 0.1143], ["Ga", 0.3333, 0.6667, 0.1143], ["Ga", 0.3333, 0.1667, 0.1143], ["Ga", 0.5, 0.5, 0.1143], ["Ga", 0.6667, 0.8333, 0.1143], ["Ga", 0.5, 0.0, 0.1143], ["Ga", 0.6667, 0.3333, 0.1143], ["Ga", 0.8333, 0.6667, 0.1143], ["Ga", 0.8333, 0.1667, 0.1143], ["N", 0.1667, 0.6667, 0.1284], ["N", 0.3333, 1.0, 0.1284], ["N", 0.1667, 0.1667, 0.1284], ["N", 0.3333, 0.5, 0.1284], ["N", 0.5, 0.8333, 0.1284], ["N", 0.5, 0.3333, 0.1284], ["N", 0.6667, 0.6667, 0.1284], ["N", 0.8333, 1.0, 0.1284], ["N", 0.6667, 0.1667, 0.1284], ["N", 0.8333, 0.5, 0.1284], ["N", 0.0, 0.8333, 0.1284], ["N", 1.0, 0.3333, 0.1284], ["Ga", 0.1667, 0.6667, 0.1715], ["Ga", 0.3333, 1.0, 0.1715], ["Ga", 0.1667, 0.1667, 0.1715], ["Ga", 0.3333, 0.5, 0.1715], ["Ga", 0.5, 0.8333, 0.1715], ["Ga", 0.5, 0.3333, 0.1715], ["Ga", 0.6667, 0.6667, 0.1715], ["Ga", 0.8333, 1.0, 0.1715], ["Ga", 0.6667, 0.1667, 0.1715], ["Ga", 0.8333, 0.5, 0.1715], ["Ga", 0.0, 0.8333, 0.1715], ["Ga", 1.0, 0.3333, 0.1715], ["N", 0.0, 0.5, 0.1856], ["N", 0.1667, 0.8333, 0.1856], ["N", 0.0, 0.0, 0.1856], ["N", 0.1667, 0.3333, 0.1856], ["N", 0.3333, 0.6667, 0.1856], ["N", 0.3333, 0.1667, 0.1856], ["N", 0.5, 0.5, 0.1856], ["N", 0.6667, 0.8333, 0.1856], ["N", 0.5, 0.0, 0.1856], ["N", 0.6667, 0.3333, 0.1856], ["N", 0.8333, 0.6667, 0.1856], ["N", 0.8333, 0.1667, 0.1856], ["Ga", 0.0, 0.5, 0.2287], ["Ga", 0.1667, 0.8333, 0.2287], ["Ga", 0.0, 0.0, 0.2287], ["Ga", 0.1667, 0.3333, 0.2287], ["Ga", 0.3333, 0.6667, 0.2287], ["Ga", 0.3333, 0.1667, 0.2287], ["Ga", 0.5, 0.5, 0.2287], ["Ga", 0.6667, 0.8333, 0.2287], ["Ga", 0.5, 0.0, 0.2287], ["Ga", 0.6667, 0.3333, 0.2287], ["Ga", 0.8333, 0.6667, 0.2287], ["Ga", 0.8333, 0.1667, 0.2287], ["N", 0.1667, 0.6667, 0.2428], ["N", 0.3333, 1.0, 0.2428], ["N", 0.1667, 0.1667, 0.2428], ["N", 0.3333, 0.5, 0.2428], ["N", 0.5, 0.8333, 0.2428], ["N", 0.5, 0.3333, 0.2428], ["N", 0.6667, 0.6667, 0.2428], ["N", 0.8333, 1.0, 0.2428], ["N", 0.6667, 0.1667, 0.2428], ["N", 0.8333, 0.5, 0.2428], ["N", 0.0, 0.8333, 0.2428], ["N", 1.0, 0.3333, 0.2428], ["H", 0.3333, 1.0, 0.2652], ["H", 0.1667, 0.1667, 0.2652], ["H", 0.3333, 0.5, 0.2652], ["H", 0.5, 0.8333, 0.2652], ["H", 0.6667, 0.6667, 0.2652], ["H", 0.6667, 0.1667, 0.2652], ["H", 0.8333, 0.5, 0.2652], ["H", 0.0, 0.8333, 0.2652], ["H", 1.0, 0.3333, 0.2652], ["Y", 0.5493, 0.8625, 0.8686], ["O", 0.4678, 0.8563, 0.9145], ["O", 0.1538, 0.826, 0.6574], ["Y", 0.0143, 0.6637, 0.6887], ["O", 0.2488, 0.0193, 0.8415], ["O", 0.8299, 0.6571, 0.6581], ["O", 0.3842, 0.8426, 0.7751], ["O", 0.1916, 0.8336, 0.9584], ["O", 0.4961, 0.4752, 0.7201], ["O", 0.3537, 0.1826, 0.777], ["Y", 0.4257, 0.6096, 0.8093], ["Y", 0.0118, 0.3475, 0.6877], ["O", 0.4185, 0.6973, 0.7217], ["O", 0.9276, 0.8987, 0.7765], ["Y", 0.1631, 0.6039, 0.8669], ["O", 0.4899, 0.4929, 0.9601], ["Lu", 0.5708, 0.8873, 0.7529], ["Lu", 0.3179, 0.9736, 0.6822], ["O", 0.6614, 0.327, 0.6577], ["O", 0.2542, 0.0824, 0.7145], ["O", 0.0037, 0.503, 0.659], ["O", 0.5002, 0.4913, 0.6581], ["Lu", 0.4369, 0.1632, 0.865], ["O", 0.332, 0.1518, 0.9566], ["Y", 0.8301, 0.8338, 0.6834], ["Y", 0.1878, 0.1728, 0.6804], ["O", 0.5193, 0.1604, 0.9065], ["O", 0.2005, 0.8029, 0.8952], ["O", 0.2649, 0.5036, 0.7739], ["Y", 0.8469, 0.8397, 0.9293], ["O", 0.5885, 0.6922, 0.8451], ["O", 0.099, 0.7095, 0.8358], ["Y", 0.6773, 0.5755, 0.8637], ["O", 0.0103, 0.5041, 0.9053], ["O", 0.3371, 0.1476, 0.6566], ["Y", 0.1358, 0.0511, 0.801], ["O", 0.2047, 0.8088, 0.7179], ["O", 0.9193, 0.261, 0.8368], ["Y", 0.3136, 0.8794, 0.8196], ["O", 0.2891, 0.5694, 0.9036], ["Lu", 0.1945, 0.6715, 0.9333], ["O", 0.763, 0.5316, 0.7745], ["Y", 0.9056, 0.068, 0.7502], ["O", 0.8499, 0.7076, 0.833], ["Y", 0.9264, 0.0948, 0.8697], ["Y", 0.966, 0.6842, 0.796], ["Lu", 0.3638, 0.9817, 0.9303], ["O", 0.6905, 0.2497, 0.784], ["O", 0.0249, 0.5241, 0.7814], ["Y", 0.1503, 0.1429, 0.931], ["O", 0.3229, 0.2333, 0.8959], ["O", 0.1889, 0.3299, 0.7139], ["Lu", 0.6607, 0.0031, 0.938], ["O", 0.685, 0.3668, 0.9565], ["O", 0.1662, 0.8793, 0.7841], ["Y", 0.3247, 0.9957, 0.7491], ["O", 0.8378, 0.1821, 0.6608], ["O", 0.9901, 0.9954, 0.8375], ["O", 0.0034, 0.0042, 0.6603], ["O", 0.7293, 0.8911, 0.7203], ["O", 0.5656, 0.3602, 0.844], ["Y", 0.8589, 0.5365, 0.9332], ["Lu", 0.2977, 0.4045, 0.8815], ["Y", 0.4979, 0.3331, 0.9319], ["O", 0.5089, 0.0177, 0.9629], ["Y", 0.0444, 0.8449, 0.8665], ["O", 0.1622, 0.3185, 0.9587], ["O", 0.7333, 0.9805, 0.8426], ["O", 0.5186, 0.0402, 0.8422], ["O", 0.6696, 0.8244, 0.6568], ["O", 0.2361, 0.4489, 0.8397], ["Lu", 0.0136, 0.3436, 0.9352], ["O", 0.0832, 0.2651, 0.8993], ["Lu", 0.3115, 0.3467, 0.7541], ["O", 0.9883, 0.9953, 0.9599], ["Lu", 0.4726, 0.6439, 0.9343], ["O", 0.5037, 0.0021, 0.6585], ["O", 0.032, 0.5142, 0.7189], ["Y", 0.2174, 0.6449, 0.7469], ["O", 0.0192, 0.9777, 0.8993], ["Y", 0.6735, 0.1836, 0.6893], ["O", 0.0174, 0.516, 0.961], ["O", 0.752, 0.9545, 0.9013], ["Lu", 0.6527, 0.4769, 0.6856], ["Y", 0.6615, 0.6277, 0.7499], ["O", 0.1804, 0.3498, 0.6577], ["O", 0.5038, 0.002, 0.7177], ["Y", 0.5669, 0.3428, 0.7958], ["Y", 0.0798, 0.3746, 0.8035], ["O", 0.8387, 0.1817, 0.9573], ["O", 0.8178, 0.6653, 0.7132], ["O", 0.684, 0.3487, 0.7165], ["O", 0.8576, 0.2172, 0.7241], ["Y", 0.8362, 0.39, 0.7499], ["O", 0.3307, 0.6523, 0.9627], ["O", 0.4873, 0.4748, 0.783], ["O", 0.356, 0.6758, 0.6596], ["O", 0.6034, 0.7498, 0.7802], ["Y", 0.3624, 0.5137, 0.6881], ["Y", 0.5235, 0.8436, 0.6845], ["O", 0.3636, 0.7353, 0.8411], ["O", 0.8447, 0.6726, 0.8976], ["O", 0.5167, 0.5148, 0.9004], ["O", 0.8448, 0.6849, 0.9601], ["Y", 0.7797, 0.8539, 0.8137], ["Lu", 0.719, 0.1363, 0.818], ["O", 0.6584, 0.8245, 0.9578], ["O", 0.0979, 0.2115, 0.7775], ["O", 0.751, 0.0307, 0.7813]]}, "structure_after_r2scan": {"lattice_angstrom": [[9.567, 5.524, 0.0], [-9.567, 5.524, 0.0], [0.0, 0.0, 45.426]], "sites_fractional": [["Ga", 0.9986, 0.4993, 0.6183], ["Ga", 0.1627, 0.8301, 0.6167], ["Ga", 0.9987, 0.9994, 0.6182], ["Ga", 0.1673, 0.3372, 0.6166], ["Ga", 0.3331, 0.6669, 0.6187], ["Ga", 0.3363, 0.1654, 0.6165], ["Ga", 0.4987, 0.4982, 0.6175], ["Ga", 0.6655, 0.8305, 0.6162], ["Ga", 0.5002, 0.0004, 0.6169], ["Ga", 0.6658, 0.332, 0.6175], ["Ga", 0.8311, 0.6629, 0.6173], ["Ga", 0.8322, 0.1673, 0.6199], ["N", 0.1666, 0.6649, 0.6038], ["N", 0.332, 0.9966, 0.6031], ["N", 0.1665, 0.1667, 0.6044], ["N", 0.3344, 0.5022, 0.6034], ["N", 0.4994, 0.8331, 0.6036], ["N", 0.4997, 0.3328, 0.603], ["N", 0.6655, 0.6641, 0.6031], ["N", 0.8332, 0.0013, 0.6044], ["N", 0.667, 0.1658, 0.6037], ["N", 0.8329, 0.4985, 0.6033], ["N", 0.997, 0.8331, 0.6036], ["N", 0.9979, 0.3322, 0.6039], ["Ga", 0.1668, 0.666, 0.5608], ["Ga", 0.3333, 0.9994, 0.5603], ["Ga", 0.1664, 0.1666, 0.5608], ["Ga", 0.3338, 0.5008, 0.5606], ["Ga", 0.4994, 0.8331, 0.5606], ["Ga", 0.5004, 0.3337, 0.5604], ["Ga", 0.6665, 0.666, 0.5604], ["Ga", 0.8336, 0.001, 0.561], ["Ga", 0.6672, 0.1668, 0.5608], ["Ga", 0.8334, 0.4998, 0.5606], ["Ga", 0.9993, 0.8333, 0.5606], ["Ga", 0.9991, 0.3331, 0.5609], ["N", 0.0, 0.5, 0.5464], ["N", 0.1667, 0.8333, 0.5464], ["N", 0.0, 0.0, 0.5464], ["N", 0.1667, 0.3333, 0.5464], ["N", 0.3333, 0.6667, 0.5464], ["N", 0.3333, 0.1667, 0.5464], ["N", 0.5, 0.5, 0.5464], ["N", 0.6667, 0.8333, 0.5464], ["N", 0.5, 0.0, 0.5464], ["N", 0.6667, 0.3333, 0.5464], ["N", 0.8333, 0.6667, 0.5464], ["N", 0.8333, 0.1667, 0.5464], ["Ga", 0.0, 0.5, 0.5033], ["Ga", 0.1667, 0.8333, 0.5033], ["Ga", 0.0, 0.0, 0.5033], ["Ga", 0.1667, 0.3333, 0.5033], ["Ga", 0.3333, 0.6667, 0.5033], ["Ga", 0.3333, 0.1667, 0.5033], ["Ga", 0.5, 0.5, 0.5033], ["Ga", 0.6667, 0.8333, 0.5033], ["Ga", 0.5, 0.0, 0.5033], ["Ga", 0.6667, 0.3333, 0.5033], ["Ga", 0.8333, 0.6667, 0.5033], ["Ga", 0.8333, 0.1667, 0.5033], ["N", 0.1667, 0.6667, 0.4892], ["N", 0.3333, 1.0, 0.4892], ["N", 0.1667, 0.1667, 0.4892], ["N", 0.3333, 0.5, 0.4892], ["N", 0.5, 0.8333, 0.4892], ["N", 0.5, 0.3333, 0.4892], ["N", 0.6667, 0.6667, 0.4892], ["N", 0.8333, 1.0, 0.4892], ["N", 0.6667, 0.1667, 0.4892], ["N", 0.8333, 0.5, 0.4892], ["N", 0.0, 0.8333, 0.4892], ["N", 1.0, 0.3333, 0.4892], ["Ga", 0.1667, 0.6667, 0.4461], ["Ga", 0.3333, 1.0, 0.4461], ["Ga", 0.1667, 0.1667, 0.4461], ["Ga", 0.3333, 0.5, 0.4461], ["Ga", 0.5, 0.8333, 0.4461], ["Ga", 0.5, 0.3333, 0.4461], ["Ga", 0.6667, 0.6667, 0.4461], ["Ga", 0.8333, 1.0, 0.4461], ["Ga", 0.6667, 0.1667, 0.4461], ["Ga", 0.8333, 0.5, 0.4461], ["Ga", 0.0, 0.8333, 0.4461], ["Ga", 1.0, 0.3333, 0.4461], ["N", 0.0, 0.5, 0.432], ["N", 0.1667, 0.8333, 0.432], ["N", 0.0, 0.0, 0.432], ["N", 0.1667, 0.3333, 0.432], ["N", 0.3333, 0.6667, 0.432], ["N", 0.3333, 0.1667, 0.432], ["N", 0.5, 0.5, 0.432], ["N", 0.6667, 0.8333, 0.432], ["N", 0.5, 0.0, 0.432], ["N", 0.6667, 0.3333, 0.432], ["N", 0.8333, 0.6667, 0.432], ["N", 0.8333, 0.1667, 0.432], ["Ga", 0.0, 0.5, 0.389], ["Ga", 0.1667, 0.8333, 0.389], ["Ga", 0.0, 0.0, 0.389], ["Ga", 0.1667, 0.3333, 0.389], ["Ga", 0.3333, 0.6667, 0.389], ["Ga", 0.3333, 0.1667, 0.389], ["Ga", 0.5, 0.5, 0.389], ["Ga", 0.6667, 0.8333, 0.389], ["Ga", 0.5, 0.0, 0.389], ["Ga", 0.6667, 0.3333, 0.389], ["Ga", 0.8333, 0.6667, 0.389], ["Ga", 0.8333, 0.1667, 0.389], ["N", 0.1667, 0.6667, 0.3749], ["N", 0.3333, 1.0, 0.3749], ["N", 0.1667, 0.1667, 0.3749], ["N", 0.3333, 0.5, 0.3749], ["N", 0.5, 0.8333, 0.3749], ["N", 0.5, 0.3333, 0.3749], ["N", 0.6667, 0.6667, 0.3749], ["N", 0.8333, 1.0, 0.3749], ["N", 0.6667, 0.1667, 0.3749], ["N", 0.8333, 0.5, 0.3749], ["N", 0.0, 0.8333, 0.3749], ["N", 1.0, 0.3333, 0.3749], ["H", 0.3333, 1.0, 0.3524], ["H", 0.1667, 0.1667, 0.3524], ["H", 0.3333, 0.5, 0.3524], ["H", 0.5, 0.8333, 0.3524], ["H", 0.6667, 0.6667, 0.3524], ["H", 0.6667, 0.1667, 0.3524], ["H", 0.8333, 0.5, 0.3524], ["H", 0.0, 0.8333, 0.3524], ["H", 1.0, 0.3333, 0.3524], ["Ga", 0.0027, 0.5042, 0.0018], ["Ga", 0.1683, 0.8344, 0.9988], ["Ga", 0.9977, 0.9989, 0.0001], ["Ga", 0.1692, 0.3339, 0.9993], ["Ga", 0.3321, 0.6656, 0.0023], ["Ga", 0.3318, 0.1633, 0.9988], ["Ga", 0.4982, 0.499, 0.0003], ["Ga", 0.6643, 0.8311, 1.0], ["Ga", 0.4995, 0.0028, 0.0025], ["Ga", 0.6689, 0.337, 0.9977], ["Ga", 0.8349, 0.6703, 0.0003], ["Ga", 0.8345, 0.1701, 0.9992], ["N", 0.1674, 0.6698, 0.0151], ["N", 0.3314, 0.0005, 0.0146], ["N", 0.167, 0.1661, 0.0134], ["N", 0.3325, 0.4981, 0.015], ["N", 0.5009, 0.8343, 0.0146], ["N", 0.4997, 0.331, 0.0129], ["N", 0.6661, 0.6668, 0.014], ["N", 0.8304, 0.0008, 0.0135], ["N", 0.6702, 0.1726, 0.0138], ["N", 0.8333, 0.5018, 0.0138], ["N", 0.0026, 0.8351, 0.0141], ["N", 0.0018, 0.3346, 0.0136], ["Ga", 0.1667, 0.6677, 0.0576], ["Ga", 0.3322, 0.0, 0.0572], ["Ga", 0.1671, 0.1667, 0.0566], ["Ga", 0.3329, 0.4991, 0.0574], ["Ga", 0.5005, 0.8335, 0.0574], ["Ga", 0.5, 0.3325, 0.0564], ["Ga", 0.6666, 0.6667, 0.057], ["Ga", 0.8328, 0.0002, 0.0568], ["Ga", 0.6679, 0.1686, 0.0568], ["Ga", 0.8326, 0.4999, 0.0569], ["Ga", 0.0008, 0.8336, 0.0569], ["Ga", 0.0004, 0.3332, 0.0569], ["N", 0.0, 0.5, 0.0713], ["N", 0.1667, 0.8333, 0.0713], ["N", 0.0, 0.0, 0.0713], ["N", 0.1667, 0.3333, 0.0713], ["N", 0.3333, 0.6667, 0.0713], ["N", 0.3333, 0.1667, 0.0713], ["N", 0.5, 0.5, 0.0713], ["N", 0.6667, 0.8333, 0.0713], ["N", 0.5, 0.0, 0.0713], ["N", 0.6667, 0.3333, 0.0713], ["N", 0.8333, 0.6667, 0.0713], ["N", 0.8333, 0.1667, 0.0713], ["Ga", 0.0, 0.5, 0.1143], ["Ga", 0.1667, 0.8333, 0.1143], ["Ga", 0.0, 0.0, 0.1143], ["Ga", 0.1667, 0.3333, 0.1143], ["Ga", 0.3333, 0.6667, 0.1143], ["Ga", 0.3333, 0.1667, 0.1143], ["Ga", 0.5, 0.5, 0.1143], ["Ga", 0.6667, 0.8333, 0.1143], ["Ga", 0.5, 0.0, 0.1143], ["Ga", 0.6667, 0.3333, 0.1143], ["Ga", 0.8333, 0.6667, 0.1143], ["Ga", 0.8333, 0.1667, 0.1143], ["N", 0.1667, 0.6667, 0.1284], ["N", 0.3333, 1.0, 0.1284], ["N", 0.1667, 0.1667, 0.1284], ["N", 0.3333, 0.5, 0.1284], ["N", 0.5, 0.8333, 0.1284], ["N", 0.5, 0.3333, 0.1284], ["N", 0.6667, 0.6667, 0.1284], ["N", 0.8333, 1.0, 0.1284], ["N", 0.6667, 0.1667, 0.1284], ["N", 0.8333, 0.5, 0.1284], ["N", 0.0, 0.8333, 0.1284], ["N", 1.0, 0.3333, 0.1284], ["Ga", 0.1667, 0.6667, 0.1715], ["Ga", 0.3333, 1.0, 0.1715], ["Ga", 0.1667, 0.1667, 0.1715], ["Ga", 0.3333, 0.5, 0.1715], ["Ga", 0.5, 0.8333, 0.1715], ["Ga", 0.5, 0.3333, 0.1715], ["Ga", 0.6667, 0.6667, 0.1715], ["Ga", 0.8333, 1.0, 0.1715], ["Ga", 0.6667, 0.1667, 0.1715], ["Ga", 0.8333, 0.5, 0.1715], ["Ga", 0.0, 0.8333, 0.1715], ["Ga", 1.0, 0.3333, 0.1715], ["N", 0.0, 0.5, 0.1856], ["N", 0.1667, 0.8333, 0.1856], ["N", 0.0, 0.0, 0.1856], ["N", 0.1667, 0.3333, 0.1856], ["N", 0.3333, 0.6667, 0.1856], ["N", 0.3333, 0.1667, 0.1856], ["N", 0.5, 0.5, 0.1856], ["N", 0.6667, 0.8333, 0.1856], ["N", 0.5, 0.0, 0.1856], ["N", 0.6667, 0.3333, 0.1856], ["N", 0.8333, 0.6667, 0.1856], ["N", 0.8333, 0.1667, 0.1856], ["Ga", 0.0, 0.5, 0.2287], ["Ga", 0.1667, 0.8333, 0.2287], ["Ga", 0.0, 0.0, 0.2287], ["Ga", 0.1667, 0.3333, 0.2287], ["Ga", 0.3333, 0.6667, 0.2287], ["Ga", 0.3333, 0.1667, 0.2287], ["Ga", 0.5, 0.5, 0.2287], ["Ga", 0.6667, 0.8333, 0.2287], ["Ga", 0.5, 0.0, 0.2287], ["Ga", 0.6667, 0.3333, 0.2287], ["Ga", 0.8333, 0.6667, 0.2287], ["Ga", 0.8333, 0.1667, 0.2287], ["N", 0.1667, 0.6667, 0.2428], ["N", 0.3333, 1.0, 0.2428], ["N", 0.1667, 0.1667, 0.2428], ["N", 0.3333, 0.5, 0.2428], ["N", 0.5, 0.8333, 0.2428], ["N", 0.5, 0.3333, 0.2428], ["N", 0.6667, 0.6667, 0.2428], ["N", 0.8333, 1.0, 0.2428], ["N", 0.6667, 0.1667, 0.2428], ["N", 0.8333, 0.5, 0.2428], ["N", 0.0, 0.8333, 0.2428], ["N", 1.0, 0.3333, 0.2428], ["H", 0.3333, 1.0, 0.2652], ["H", 0.1667, 0.1667, 0.2652], ["H", 0.3333, 0.5, 0.2652], ["H", 0.5, 0.8333, 0.2652], ["H", 0.6667, 0.6667, 0.2652], ["H", 0.6667, 0.1667, 0.2652], ["H", 0.8333, 0.5, 0.2652], ["H", 0.0, 0.8333, 0.2652], ["H", 1.0, 0.3333, 0.2652], ["Y", 0.5367, 0.8585, 0.8684], ["O", 0.4602, 0.855, 0.9147], ["O", 0.1507, 0.8233, 0.6571], ["Y", 0.0078, 0.6615, 0.6881], ["O", 0.2382, 0.0184, 0.8413], ["O", 0.8254, 0.6564, 0.6582], ["O", 0.3725, 0.8405, 0.7748], ["O", 0.1893, 0.8347, 0.9584], ["O", 0.4847, 0.4694, 0.7198], ["O", 0.3419, 0.1804, 0.7767], ["Y", 0.4149, 0.6076, 0.8091], ["Y", 0.004, 0.3451, 0.6876], ["O", 0.4112, 0.6949, 0.7217], ["O", 0.9177, 0.8998, 0.7763], ["Y", 0.151, 0.6006, 0.8665], ["O", 0.4865, 0.4946, 0.9601], ["Lu", 0.5599, 0.8865, 0.7527], ["Lu", 0.3121, 0.9718, 0.6823], ["O", 0.6583, 0.3273, 0.6576], ["O", 0.2434, 0.0789, 0.7144], ["O", 0.9993, 0.5016, 0.6587], ["O", 0.4936, 0.4895, 0.6581], ["Lu", 0.4273, 0.1625, 0.8648], ["O", 0.327, 0.1526, 0.9567], ["Y", 0.8242, 0.8329, 0.6836], ["Y", 0.1812, 0.1709, 0.6802], ["O", 0.5148, 0.1612, 0.9061], ["O", 0.1912, 0.8003, 0.8946], ["O", 0.2536, 0.5008, 0.7739], ["Y", 0.8414, 0.8374, 0.9293], ["O", 0.5773, 0.6909, 0.845], ["O", 0.0871, 0.7067, 0.8356], ["Y", 0.6664, 0.5743, 0.8635], ["O", 0.0026, 0.5012, 0.905], ["O", 0.3314, 0.1458, 0.6568], ["Y", 0.1239, 0.0491, 0.8007], ["O", 0.1952, 0.8062, 0.7179], ["O", 0.9088, 0.2601, 0.8366], ["Y", 0.3017, 0.8771, 0.8194], ["O", 0.2832, 0.57, 0.903], ["Lu", 0.1884, 0.6708, 0.9329], ["O", 0.7514, 0.5297, 0.7741], ["Y", 0.8959, 0.0667, 0.7496], ["O", 0.8385, 0.7059, 0.8327], ["Y", 0.9165, 0.0927, 0.8697], ["Y", 0.9543, 0.6819, 0.7957], ["Lu", 0.36, 0.9824, 0.93], ["O", 0.6805, 0.2497, 0.7841], ["O", 0.0145, 0.5231, 0.781], ["Y", 0.1435, 0.141, 0.931], ["O", 0.3156, 0.2316, 0.8962], ["O", 0.1786, 0.3267, 0.7138], ["Lu", 0.6558, 0.0018, 0.9375], ["O", 0.6783, 0.3663, 0.9566], ["O", 0.1542, 0.8776, 0.7841], ["Y", 0.3129, 0.9926, 0.7491], ["O", 0.8319, 0.1802, 0.6607], ["O", 0.9791, 0.9933, 0.8375], ["O", 0.9976, 0.0017, 0.6602], ["O", 0.7188, 0.8896, 0.7202], ["O", 0.5516, 0.3594, 0.8438], ["Y", 0.8514, 0.5339, 0.9328], ["Lu", 0.2889, 0.4027, 0.8812], ["Y", 0.4915, 0.3333, 0.9319], ["O", 0.5048, 0.0177, 0.9628], ["Y", 0.034, 0.8427, 0.8663], ["O", 0.1571, 0.3179, 0.9586], ["O", 0.7219, 0.9783, 0.8427], ["O", 0.5072, 0.0381, 0.842], ["O", 0.6643, 0.8217, 0.6569], ["O", 0.2253, 0.4452, 0.8394], ["Lu", 0.0075, 0.3417, 0.9352], ["O", 0.0759, 0.2634, 0.8992], ["Lu", 0.3001, 0.3437, 0.754], ["O", 0.9838, 0.9927, 0.96], ["Lu", 0.4668, 0.6434, 0.934], ["O", 0.4986, 0.0001, 0.6584], ["O", 0.0222, 0.5117, 0.7187], ["Y", 0.2069, 0.6419, 0.7467], ["O", 0.0111, 0.9763, 0.8992], ["Y", 0.6664, 0.1812, 0.6892], ["O", 0.0113, 0.5143, 0.9608], ["O", 0.7436, 0.9491, 0.9009], ["Lu", 0.6463, 0.4759, 0.6854], ["Y", 0.6485, 0.6251, 0.7496], ["O", 0.1738, 0.3477, 0.6575], ["O", 0.4934, 0.9994, 0.7175], ["Y", 0.5557, 0.3414, 0.7956], ["Y", 0.0687, 0.373, 0.8031], ["O", 0.8345, 0.1795, 0.9575], ["O", 0.8052, 0.6617, 0.7133], ["O", 0.6748, 0.3454, 0.7161], ["O", 0.8477, 0.2162, 0.7241], ["Y", 0.8257, 0.3885, 0.7495], ["O", 0.3243, 0.6506, 0.9625], ["O", 0.4758, 0.4729, 0.7828], ["O", 0.3508, 0.6738, 0.6595], ["O", 0.5919, 0.748, 0.7802], ["Y", 0.3541, 0.5106, 0.6878], ["Y", 0.5175, 0.8406, 0.6843], ["O", 0.3518, 0.7327, 0.8407], ["O", 0.8352, 0.6701, 0.8973], ["O", 0.5084, 0.5137, 0.9004], ["O", 0.8428, 0.6836, 0.96], ["Y", 0.7691, 0.8529, 0.8135], ["Lu", 0.7084, 0.1346, 0.8179], ["O", 0.6539, 0.8244, 0.9577], ["O", 0.0863, 0.2094, 0.7774], ["O", 0.7412, 0.0298, 0.7809]]}, "definitions": "The barrier for holes is the channel's valence edge less the insulator's, and that for electrons is the insulator's conduction edge less the channel's. By our own rule, the glass's valence edge passes over one filled level for every 20 anions, which in oxides usually puts it 0.2 to 0.7 eV under the highest, and with nitrogen can put it further. Its conduction edge passes over up to as many empty levels that are spread over fewer than ten atoms.", "run_times": ["r²SCAN and HSE06 on the channel's crystal (4 atoms): 11 s on 16 vCPUs (Intel Xeon).", "melt, quench and vibrations of the glass with PET-MAD, 6 runs (100 atoms): 2,260 to 3,544 s each on 4 vCPUs (AMD EPYC).", "r²SCAN relaxation of the glass in the DFT code, 6 runs (100 atoms): 144 to 1,182 s each on 16 vCPUs (AMD EPYC, Intel Xeon).", "levels of the glass in the DFT code, once with HSE06 and twice with dielectric-dependent PBE0, 6 runs (100 atoms): 409 to 919 s each on 16 vCPUs (AMD EPYC, Intel Xeon).", "melt and quench of the insulator on the channel with PET-MAD, 10 runs (277 atoms): 638 to 1,367 s each on 16 vCPUs (AMD EPYC, Intel Xeon).", "r²SCAN relaxation of the stack in the DFT code, 10 runs (367 atoms): 310 to 1,149 s each on 16 vCPUs (AMD EPYC, Intel Xeon)."]}